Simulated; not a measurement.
{"formula": "MgGa2SnAs4", "space_group": "I-42m", "property": "point defect", "of": {"defect": "C on As's site"}, "method": {"name": "r²SCAN+rVV10 supercell at one k-point, searched from several starting structures in PBEsol, corrected for its size, and set against HSE06's band edges", "program": "VASP 6.6.1, with our DFT code for the band edges and the permittivity, and pydefect 0.10.1 for the correction", "known_error": "Twenty-four acceptors' levels were 0.26 eV from measured ones on average, and mostly too deep; formation energies were 0.5 eV off for Schottky and Frenkel pairs, nearly all in halides, and a like calculation of neutral oxygen vacancies was 0.8 eV off."}, "notes": ["Charges from +1 to −1 were calculated, in a supercell of 48 atoms whose images lie 10.9 Å apart. There, at one mean-value k-point, away from Γ, VASP relaxed ten defect structures with PBEsol, and then, with r²SCAN+rVV10, the best at each charge that the defect held. A relaxation stops, often at its first step in the second functional, once it is predicted to gain under 4 meV more in the first or 8 meV in the second, and that gain is counted. One that runs out of steps may have up to 50 meV left. The size correction (after Kumagai and Oba) uses a static permittivity of 13.2 to 13.4 by axis.", "Only the nearest neighbours are listed, so longer bonds may be left out.", "The remaining notes are on the crystal's structure and ground state.", "With spin–orbit coupling a gap in r²SCAN+rVV10 is usually too narrow, so it needn't be nearer the real one than the gap without."], "caution": "Some of these results are doubtful; see the notes after them.", "values": {"host_band_gap_eV": 1.17, "stable_charges": [0, -1], "transition_levels": [{"charges": "0/-1", "above_valence_band_eV": 0.03, "below_conduction_band_eV": 1.14, "kind": "shallow acceptor"}], "formation_energy_with_fermi_level_at_valence_band_top_eV": {"0": 3.05, "-1": 3.08}, "formation_energy_with_fermi_level_in_mid_gap_eV": 2.5, "growth_for_these_energies": {"favours_the_defect": "most", "chemical_potentials_from_elements_at_0_K_eV": {"C": 0.0, "As": -0.23}, "in_equilibrium_with": ["the phases into which the crystal would decompose, in its place", "elemental C", "elemental Sn", "solid MgSnAs₂ from the Materials Project", "solid Mg₃As₂ from the Materials Project"]}}, "structure": {"cell": {"a": 5.819, "c": 11.735}, "sites": [["Mg", "2a", 0, 0, 0], ["Ga", "4d", 0, 0.5, 0.25], ["Sn", "2b", 0, 0, 0.5], ["As", "8i", 0.2471, 0.2471, 0.1333]], "relaxed_in": "r²SCAN+rVV10", "starting_structure": "a calculated one from the Alexandria database"}, "ground_state": {"method": "r²SCAN+rVV10", "program": "our DFT code", "energy_above_hull_meV_per_atom": 24, "magnetic_order": "none"}, "notes_on_the_results": {"notes": ["Aligned by the mean electrostatic potential, HSE06's valence-band top lies 0.17 eV below r²SCAN+rVV10's, and its conduction-band bottom 0.19 eV above r²SCAN+rVV10's, whose gap is 0.81 eV with the supercell's settings. These values leave out spin–orbit coupling, which narrows the ground state's gap by 0.10 eV. Unless it is said below, a deep level stays put while those edges move, so its depth changes by that edge's shift.", "The level (0/−1) is shallow: no deeper state of its hole was found by a search that began in PBEsol, and a hydrogen-like model with a calculated band mass of 0.36 free-electron masses binds it by roughly 0.028 eV.", "At a charge of −1, it has 2 Ga at 2.03 Å, 1 Mg at 2.18 Å and 1 Sn at 2.18 Å, where As had 2 Ga at 2.47 Å, 1 Mg at 2.57 Å and 1 Sn at 2.60 Å.", "These energies put the crystal 24 meV per atom above its competing phases of other formulas, which is within the functional's error, so it is taken as level with them, which narrows the chemical potentials' range or fixes them.", "With the Fermi level at the valence-band top, the formation energy is 4.52 eV at a charge of +1. By these runs that charge is never stable, and in a larger cell the defect may not keep it.", "The remaining notes are on the crystal's structure and ground state.", "At its size, the gap in r²SCAN+rVV10 is typically 20 to 40% too narrow, by our tests, and can be under half the real one."]}, "run_times": {"this_property": ["Our DFT code, r²SCAN single point, 2 runs (8 atoms): 5 s (75 k-points) and 13 s (200 k-points) on 4 vCPUs (Intel Xeon).", "Our DFT code, r²SCAN single point with band energies, 3 runs (8 atoms): from 6 s (5×5×5 k-mesh, bands at 4 k-points) to 12 s (147 k-points, bands at 70 k-points) on 4 vCPUs, summing to 28 s.", "Our DFT code, HSE06 single point with band energies (8 atoms, 75 k-points, bands at 1 k-point): 58 s on 16 vCPUs (Intel Xeon).", "Our DFT code, r²SCAN DFPT Γ-point phonons, permittivity and Born charges with their ground state (8 atoms, 147 k-points, further k-points of its own for the field's response): 62 s on 16 vCPUs (AMD EPYC).", "pydefect, finite-size charge corrections, 9 runs: 2 to 3 s each on 4 vCPUs (Intel Xeon), summing to 20 s.", "Its runs, timed or not, include those on the perfect crystal, and any on an element, but not those behind its hull of competing phases."]}}